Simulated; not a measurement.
{"formula": "GaCrTe3", "space_group": "P2_1/m", "property": "altermagnetism and spin splitting", "method": {"name": "r²SCAN+rVV10", "program": "dft", "known_error": "Its classing of a given order agreed with a second analysis for all 137 antiferromagnets in our tests, so it is as sure as the calculated order and structure."}, "notes": ["The values leave out spin–orbit coupling.", "The remaining notes are on the crystal's structure and ground state.", "The ground state's band edges weren't searched for again with spin–orbit coupling, so its gap with that may be too wide. The ground state's two gaps alone don't show whether spin–orbit coupling has inverted the bands.", "r²SCAN+rVV10 can choose the wrong magnetic order, or give one to a crystal that really has none."], "caution": "The crystal's structure or ground state is in some doubt; see the notes after the results.", "values": {"is_altermagnet": false, "largest_spin_moment_within_a_sphere_μB": 3.18}, "structure": {"cell": {"a": 6.818, "b": 4.031, "c": 10.867, "beta": 97.38}, "sites": [["Ga", "2e", -0.001, 0.25, 0.2451], ["Cr", "2e", 0.5395, 0.25, 0.6655], ["Te", "2e", 0.2697, 0.25, 0.4495], ["Te", "2e", 0.6209, 0.25, 0.2081], ["Te", "2e", 0.8413, 0.25, 0.8612]], "relaxed_in": "r²SCAN+rVV10", "starting_structure": "a calculated one from the Alexandria database"}, "ground_state": {"method": "r²SCAN+rVV10", "program": "dft", "energy_above_hull_meV_per_atom": 57, "magnetic_order": "antiferromagnetic"}, "notes_on_the_results": {"notes": ["In the calculated order, spins are parallel out to 4.10 Å, and opposed in all of the Cr–Cr pairs at 6.82 Å and in none at 7.02 Å. The real crystal's pattern can be another.", "It isn't an altermagnet, since a translation takes one spin's atoms to the other's, which makes the two spins' bands the same at every k-point. None of the orders that were searched is one.", "The remaining notes are on the crystal's structure and ground state.", "The crystal lies 57 meV per atom above another structure of this formula, one built by analogy with a form of GaCrSe₃, in space group Pnma.", "Calculated moments can open a gap as narrow as this crystal's in one that is really a metal, as r²SCAN's do in TaSe₂, though a real gap may also be wider."]}}